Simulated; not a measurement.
{"formula": "SrAgSn3", "space_group": "I4mm", "property": "orbital make-up of the electronic states", "method": {"name": "r²SCAN, with Löwdin's projections of the states", "program": "our DFT code", "known_error": "In our tests on 61 crystals, our DFT code and VASP agreed within 0.05 eV on a centre and 1 point on a share nine times in ten, but another choice of orbitals often changes a share by 10 to 60% of itself, and typically moves a centre by 0.1 eV, or by 0.3 for an early metal's d and 0.7 for a metal's p."}, "notes": ["Our DFT code projects the states on free atoms' orbitals, made orthogonal by Löwdin's method, and our own script averages over energy, so counts and shares are approximate.", "A shell's centre is the mean energy of the middle 80% of its filled states, over all its element's atoms, and its marks are the means around their 10% and 90% points. Its count includes its share of the bonds, so a formally empty shell has one too.", "Energies are from the Fermi level, and states are counted down to −12 eV, or −17 for Sn 5s and Sn 5p. A shell may have gaps between its marks, so its centre is a mean and needn't be a level. Weight in a distant band can pull a mark far out, and the centre too.", "Densities of states are of both spins, and are converged to about 5%, except beside narrow peaks and in dips. Those at the Fermi level are averaged over about 0.1 eV, so beside a steep edge they take in its tail.", "The rest of the states lies in shells that aren't named, such as most elements' outer s, or in no orbital, as between the atoms. Most metals' empty p shells aren't projected on, so their neighbours' counts and shares take in part of that weight.", "The empty d shell of Sr is projected on for the shares, and not for the counts.", "The d shell of Sr is wide enough to take in part of the neighbours' states, so its weight at the Fermi level can be too high.", "These states are calculated without spin–orbit coupling, which would split Sn 5p.", "The remaining notes are on the crystal's structure and ground state.", "r²SCAN puts grey tin, the reference for Sn, about 0.1 eV per atom too far below white tin, the metal (against the real difference in Mehl et al., arXiv:2010.07168). So a metal's formation energy can be about 0.1 eV too high for each Sn atom, as our fit to measured intermetallics also finds, with a wide scatter. That changes its energy above the hull only where elemental Sn is a competing phase."], "structure": {"cell": {"a": 4.981, "c": 11.335}, "sites": [["Sr", "2a", 0, 0, 0], ["Ag", "2a", 0, 0, 0.3622], ["Sn", "2a", 0, 0, 0.5996], ["Sn", "4b", 0, 0.5, 0.2488]], "relaxed_in": "r²SCAN", "starting_structure": "a calculated one from the Open Quantum Materials Database"}, "values": {"filled_shells": {"Ag 4d": {"electrons_per_atom": 9.8, "centre_eV": -5.6, "lower_mark_eV": -6.3, "upper_mark_eV": -4.7}, "Sn 5s": {"electrons_per_atom": 1.6, "centre_eV": -7.34, "lower_mark_eV": -10.2, "upper_mark_eV": -2.3}, "Sn 5p": {"electrons_per_atom": 2.9, "centre_eV": -3.07, "lower_mark_eV": -7.3, "upper_mark_eV": -0.7}}, "states_at_the_fermi_level_per_eV_per_atom": 0.26, "mean_states_per_eV_per_atom_in_ranges_from_the_fermi_level": {"−1.5 to 0 eV": 0.36, "−0.3 to 0 eV": 0.25, "0 to 0.3 eV": 0.27, "0 to 1.5 eV": 0.44}, "shares_at_the_fermi_level_percent": {"Sn 5p": 64, "Sn 5s": 12, "Sr 4d": 11, "Ag 4d": 3, "the rest": 9}, "states_at_the_fermi_level_per_eV_per_atom_of_its_element": {"Sr 4d": 0.15, "Ag 4d": 0.044, "Sn 5s": 0.053, "Sn 5p": 0.28}}, "ground_state": {"method": "r²SCAN", "program": "our DFT code", "energy_above_hull_meV_per_atom": 42, "magnetic_order": "none"}, "notes_on_the_results": {"notes": ["Within 1.5 eV of the Fermi level the density of states, per eV and atom and averaged over about 0.1 eV, is highest (0.71) at +0.95 eV. Within 1.5 eV of the Fermi level it is lowest (0.25) at −0.15 eV."]}, "run_times": {"this_property": ["Our DFT code, r²SCAN single point with density of states, 2 runs (5 atoms, 8×8×8 k-mesh, 15×15×15 k-mesh for the density of states): 51 to 61 s each on 4 vCPUs (AMD EPYC).", "Of these, the runs added for the analysis of the shells (methods run: r²SCAN) used 3.4 vCPU-minutes.", "Of these, the runs added for the analysis of the Fermi level (methods run: r²SCAN) used 4.1 vCPU-minutes.", "A calculation may also rest on runs that weren't added for it."]}}